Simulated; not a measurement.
{"formula": "Sr2Rh3Sb4", "space_group": "Fmmm", "property": "electric field gradients and quadrupole couplings", "method": {"name": "r²SCAN", "program": "dft", "known_error": "In our tests on 74 crystals, none a known magnet or with a U, 83 quadrupole couplings lay typically 10% from the measured ones, but small ones can be far off, and in four salts with nearly degenerate d orbitals Fe's Mössbauer splittings were mostly 1.6 to 3 times too large."}, "notes": ["The gradients are for atoms at rest. Vzz is the tensor's principal value of largest size. A coupling is the size of eQVzz/h, for the isotope's tabulated quadrupole moment Q (Stone, IAEA, INDC(NDS)-0833, 2021). A site's number counts its element's sites in the structure's order.", "Spin–orbit coupling is left out, which can move the gradients at and beside Sb. In our tests it moved some heavy elements' by next to nothing, and Bi's in Bi₂Se₃ by over half.", "The gradients are those of the magnetic state, whose order, uneven filling of the orbitals or slight distortion can give a site a gradient or an asymmetry that the structure's symmetry forbids. Where it makes a site's atoms differ, the largest is given. An NQR line leaves out the hyperfine field of that order, which would split it.", "The remaining notes are on the crystal's structure and ground state.", "The magnetic orders were compared without spin–orbit coupling, which is strong on Rh, and can change which is lowest."], "caution": "Some of these results are doubtful; see the notes after them.", "structure": {"cell": {"a": 6, "b": 10.667, "c": 13.556}, "sites": [["Sr", "8i", 0, 0, 0.3681], ["Rh", "4a", 0, 0, 0], ["Rh", "8e", 0.25, 0.25, 0], ["Sb", "16m", 0, 0.1625, 0.1451]], "relaxed_in": "r²SCAN", "starting_structure": "a calculated one from the Alexandria database"}, "values": {"sites": {"Sr": {"Vzz_1e21_V_per_m2": 4.56, "asymmetry": 0.04, "isotope": "87Sr", "quadrupole_coupling_size_MHz": 33.6, "highest_NQR_line_MHz": 5.61}, "Rh1": {"Vzz_1e21_V_per_m2": -5.29, "asymmetry": 0.48}, "Rh2": {"Vzz_1e21_V_per_m2": 4.09, "asymmetry": 0.95}, "Sb": {"Vzz_1e21_V_per_m2": -22.4, "asymmetry": 0.2, "Vzz_axis": "at 54° to its shortest bond (to Rh)", "isotope": "121Sb", "quadrupole_coupling_size_MHz": 294, "highest_NQR_line_MHz": 87.6}}}, "ground_state": {"method": "r²SCAN", "program": "dft", "energy_above_hull_meV_per_atom": 122, "magnetic_order": "ferromagnetic", "kind_of_order_is_decided_in_this_method": false}, "notes_on_the_results": {"notes": ["By Löwdin's projections, Sb's p orbital along the axis of Vzz holds 1.25 electrons, and the two across it 1.07 each on average. These counts move charge from anions to cations, so they compare only between sites with like neighbours, and to about 0.03 electron. In our tests an imbalance of under 0.2 electron followed the gradient poorly.", "At Sr, Rh1 and Rh2, a coarser mesh of k-points may change the gradient by up to a quarter, or by 0.04 × 10²¹ V/m² where it is small.", "Where the asymmetry is near 1, Vzz's sign and axis say little.", "The remaining notes are on the crystal's structure and ground state.", "The magnetic order is undecided, since the lowest states are too close to rank with confidence. DFT often gives a metal weak moments that the real one lacks, so this one's may not be real."]}, "run_times": {"this_property": ["r²SCAN single point with electric field gradients, 2 runs (9 atoms, spin-polarised): 68 s (864 k-points) and 96 s (1,920 k-points) on 16 vCPUs (Intel Xeon).", "r²SCAN single point (9 atoms, 480 k-points, spin-polarised): 34 s on 16 vCPUs (AMD EPYC).", "Together these used 53 vCPU-minutes."]}}